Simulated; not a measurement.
{"property": "binding of a point defect to a dislocation", "host": "AlAs", "host_structure": "zinc-blende", "dislocation": "30° Shockley partial", "burgers_vector": "1/6⟨112⟩, 2.32 Å long", "line": "⟨110⟩", "glide_plane": "{111}", "core": "Al core", "form": "glide set, with its core atoms paired along the line", "defect": "interstitial F", "series": ["Interstitials at the 30° Shockley partial (Al core) in AlAs, by defect", "Interstitial F at the dislocations of AlAs, by dislocation"], "definition": "The defect's energy in the perfect crystal less that at its best place found at the core, each over the same cell without it, so that a positive value means attraction. The defect is defined by the atoms added and removed, and may take any shape. The main value has the Fermi level at the middle of each method's own gap, and on each side the charge that HSE06 makes stable there, among those found. The cores' own bands keep their filling.", "cell": "A periodic cell of 576 atoms, 16.1 Å long along the line, has two straight dislocations of opposite sign, joined by a ribbon of intrinsic stacking fault. Each lies 19 Å from the nearest other, and the cell was strained to cancel its mean stress, except along the line. The two cores are chemically unlike, and can carry opposite charges, which shifts each one's electrostatic potential. One dislocation takes the defect.", "method": "Plane-wave PAW DFT in our DFT code, at 0 K, with no vibrations or spin–orbit coupling. Every run has a cutoff of 330 eV (the middle of its fade, and below the program's default for many elements), with our DFT code's larger frozen core for As, and Gaussian smearing of 0.01 eV. r²SCAN relaxed the structures, at its own lattice. The values in HSE06 and a dielectric-dependent r²SCAN hybrid (12.1% exact exchange, which is 1/ε∞ in r²SCAN) are single points on those. Each supercell's energy follows our DFT code's search for lower electronic states, magnetic ones included. The reference is a perfect supercell of 576 atoms with the same length along the line. Forces are under 0.02 eV/Å, at the k-point (¼, ¼, ¼). Charged cells have Kumagai and Oba's correction, with r²SCAN's static permittivity (a mean of 10.3), and the two cells are aligned by the potential at the atoms farthest from the cores. A charge counts only where our own test finds its carriers bound to the defect, and not spread through the cell or along a core. A carrier that only a hybrid's own relaxation would trap is missed.", "search": "At the core the learned potential PET-MAD made 96 relaxations, from unlike hollows and other places and from random leaps. At each charge of the main search another learned potential relaxed 76 starts. DFT relaxed 10 structures: the lowest of those, and at other charges its own lowest, and some for their likeness to the crystal's best. The perfect crystal was searched likewise, with 12 in DFT.", "known_errors": "This kind of calculation missed its small check against measurements. In Si, r²SCAN binds neutral O 44% and neutral B 90% more strongly than measured, and neutral Au 53% more weakly, though measurements average over sites. A weaker check of sites, mostly against images of nitride alloys, passed with 9 of 10: in eight cases in GaN, AlN and diamond (four from one experiment) r²SCAN puts the solute on the observed side of the core, as its size alone would, and in GaN it picks the dislocation that gathers more Al, but not the one that gathers more Mg. Binding energies in other hosts, and the charge levels, are unchecked. In 15 repeats, a cell with 1.8 times the atoms changed r²SCAN's binding by 0.025 eV (3%) on average, and by up to 0.08 eV (20%) for a charged dopant in GaAs. In 5, a longer line changed it by 0.016 eV (1%) on average. In 29 random cases, two searches from different seeds, one twice as wide and neither with exchanges of atoms, gave main values within 0.05 eV in 25. For a vacancy and an interstitial in SiC they differed by 0.6 and 0.7 eV (19 and 66%). In 6 cases the energy at some charge differed by over 0.1 eV, so the other charges and the levels are less sure. On 67 bindings in 14 semiconductors, r²SCAN in VASP differed by 0.024 eV (2%) on average, and at most by 0.18 eV (43%), for Cu in InP. That leaves out five in which VASP ended in another spin state, and those in which it gave no value. In 58 tests of r²SCAN, PBEsol and RPBE on small cells, these settings gave forces within 0.5% of those at 600 eV with the default cores.", "doubts": ["A charged defect's binding here includes the electrostatic potential of a charged line, which depends on the distance to the other core, and in a real crystal on its screening."], "charge": {"at_the_core": 1, "in_the_perfect_crystal": -1}, "binding_energy_eV": {"r²SCAN": 2.25, "HSE06": 2.36, "dielectric-dependent r²SCAN hybrid": 2.42}, "agreement": "All find attraction. They span 0.17 eV, or 7% of their mean size.", "by_charge": {"+3": {"r²SCAN at the core": "not calculated", "r²SCAN in the perfect crystal": "leaves holes in a band"}, "+2": {"r²SCAN at the core": "2 Al at 1.78–1.79 Å, 1.0 μB, but not stable while the clean core is neutral, so the core itself may hold these carriers", "r²SCAN in the perfect crystal": "not calculated"}, "+1": {"r²SCAN at the core": "2 Al at 1.79 Å, 0.0 μB", "r²SCAN in the perfect crystal": "1 Al + 1 As at 1.75–1.94 Å, 0.0 μB", "binding_eV": {"r²SCAN": 3.77, "HSE06": 3.62}}, "0": {"r²SCAN at the core": "2 Al at 1.92 Å, 1.0 μB, and metastable, as freeing carriers to a band gains 1.10 eV", "r²SCAN in the perfect crystal": "2 Al at 1.94 Å, 0.8 μB"}, "−1": {"r²SCAN at the core": "2 Al at 1.91–1.95 Å, 0.0 μB, and metastable, as freeing carriers to a band gains 0.24 eV", "r²SCAN in the perfect crystal": "2 Al at 1.96 Å, 0.0 μB"}, "−3": {"r²SCAN at the core": "changes the other dislocation's bonds, probably by passing carriers to it", "r²SCAN in the perfect crystal": "not calculated"}}, "charge_levels": {"about": "Transitions between the charges that count, in eV above the perfect crystal's valence edge, so with no shallow, hydrogen-like ones. HSE06 has only the charges that r²SCAN makes stable, or nearly so, in or near its gap, at the core or in the crystal. The core's are given only within the window in which the clean core stays neutral, as judged by the clean array's bands and by opening a bond to trap two carriers.", "r²SCAN": {"crystal's_gap": 1.81, "in_the_perfect_crystal": {"+1/−1": 0.14}, "window": [0.69, 1.4], "at_the_core": "none found", "binding_eV_with_the_Fermi_level_at_the_window's_ends": [2.68, 1.26]}, "HSE06": {"crystal's_gap": 2.09, "in_the_perfect_crystal": {"+1/−1": 0.42}, "window": [0.86, 1.83], "at_the_core": "none found", "binding_eV_with_the_Fermi_level_at_the_window's_ends": [2.73, 0.79]}}, "by_place": {"about": "r²SCAN's binding at each unlike place that it relaxed, with the charge +1 there and in the perfect crystal.", "columns": ["x from the core's middle (Å)", "y", "the clean site's volume (% over the crystal's)", "nearest atoms", "binding (eV)"], "rows": [[0.1, 0.6, 0.2, "2 Al at 1.79 Å", 3.77], [-1.5, -5.2, 2.6, "2 Al at 1.89–1.93 Å", 1.74]]}, "structures_in_r²SCAN": {"about": "Of the main states. Atoms are given in Å from the guest, with z along the line, and at the core y normal to {111}. The crystal's nearest neighbours are 2.46 Å apart. An interstitial's clean site is the six nearest atoms of the clean cell. A Löwdin charge depends on its basis, and suits only a comparison of the two places.", "clean_core": {"period_ang": 8.03, "in_8.03_ang_of_line": {"rings_of_3_4_5_or_7_atoms": {"5": 3}, "atoms_without_their_four_usual_neighbours": {"Al bonded to 1 Al and 3 As": 2}}, "shortest_and_longest_bonds_ang": {"Al–As": [2.41, 2.56], "Al–Al": [2.59, 2.59]}, "least_and_greatest_bond_angle_deg": [87, 128]}, "at_the_core": {"ang_from_the_core's_middle": 0.6, "side": "the extra half-plane's (compressed)", "clean_site's_Voronoi_volume_percent_over_the_crystal's": 0.2, "electron's_potential_energy_at_the_clean_site_over_the_far_atoms'_eV": 0.54, "nearest_atoms": "2 Al at 1.79 Å", "host_atoms_that_moved_over_0.3_bonds": 0, "Lowdin_charge_e": -0.48, "moment_added_to_the_cell_muB": 0.0, "charge_correction_eV": 0.08, "atoms": ["F 0.00 0.00 0.00", "Al 0.07 0.01 1.78", "Al -0.07 0.02 -1.79", "As 2.21 -1.10 1.70", "As -2.20 -1.10 -1.72", "As -0.01 2.41 -2.00", "As 0.03 2.40 2.09", "Al -3.26 -0.24 0.35", "Al 3.27 -0.24 -0.37", "As -2.03 -1.04 2.39", "As 2.02 -1.05 -2.41", "Al -1.13 3.16 0.07", "As -3.37 2.22 0.22", "As 3.41 2.23 -0.16", "Al -1.82 -3.51 -1.30", "Al 1.84 -3.52 1.24", "Al 2.34 3.12 1.89", "As -0.54 -4.24 0.79"]}, "in_the_perfect_crystal": {"nearest_atoms": "2 Al at 1.96 Å", "host_atoms_that_moved_over_0.3_bonds": 0, "Lowdin_charge_e": -0.5, "moment_added_to_the_cell_muB": 0.0, "charge_correction_eV": 0.07, "atoms": ["F 0.00 0.00 0.00", "Al 0.17 1.95 0.00", "Al -1.78 -0.82 0.00", "Al 1.38 -0.98 -2.01", "Al 1.38 -0.98 2.01", "As -2.27 1.60 0.00", "As 1.43 1.49 2.08", "As 1.43 1.49 -2.08", "As -0.93 -1.85 -2.08", "As -0.93 -1.85 2.08", "As 2.56 -1.81 0.00"]}}, "run_times": ["r²SCAN relaxation of the host alone in the dipole's cell, with a search for lower electronic states, in our DFT code (576 atoms): 28 s on one H100.", "a search of a defect's sites and shapes, with the learned potential PET-MAD, 2 runs (576 atoms): 365 to 553 s each on 16 vCPUs (AMD EPYC).", "r²SCAN relaxation of the defect in the dipole's cell, with a search for lower electronic states, in our DFT code, 10 runs (577 atoms): 29 to 157 s each on one H100.", "relaxations with a learned potential, and not DFT, 11 runs (577 atoms): 5 to 28 s each on one shared H100.", "HSE06 single point of the defect in the dipole's cell, with a search for lower electronic states, in our DFT code, 3 runs (577 atoms): 51 to 55 s each on one H100.", "HSE06 single point of the host alone in the dipole's cell, with a search for lower electronic states, in our DFT code (576 atoms): 48 s on one H100.", "r²SCAN relaxation of carriers that the clean core traps, in the dipole's cell, with a search for lower electronic states, in our DFT code, 2 runs (576 atoms): 27 to 141 s each on one H100.", "HSE06 single point of carriers that the clean core traps, in the dipole's cell, with a search for lower electronic states, in our DFT code (576 atoms): 49 s on one H100.", "dielectric-dependent r²SCAN hybrid single point of the defect in the dipole's cell, with a search for lower electronic states, in our DFT code (577 atoms): 70 s on one H100.", "dielectric-dependent r²SCAN hybrid single point of the host alone in the dipole's cell, with a search for lower electronic states, in our DFT code (576 atoms): 67 s on one H100.", "r²SCAN relaxation of the host alone in the perfect supercell, with a search for lower electronic states, in our DFT code (576 atoms): 24 s on one H100.", "r²SCAN relaxation of the defect in the perfect supercell, with a search for lower electronic states, in our DFT code, 12 runs (577 atoms): 29 to 75 s each on one H100.", "HSE06 single point of the defect in the perfect supercell, with a search for lower electronic states, in our DFT code, 3 runs (577 atoms): 49 to 53 s each on one H100.", "HSE06 single point of the host alone in the perfect supercell, with a search for lower electronic states, in our DFT code (576 atoms): 50 s on one H100.", "dielectric-dependent r²SCAN hybrid single point of the defect in the perfect supercell, with a search for lower electronic states, in our DFT code (577 atoms): 71 s on one H100.", "dielectric-dependent r²SCAN hybrid single point of the host alone in the perfect supercell, with a search for lower electronic states, in our DFT code (576 atoms): 72 s on one H100."]}